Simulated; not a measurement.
{"formula": "CaSnSiO5", "space_group": "C2/c", "property": "relaxed structure and ground state", "method": {"name": "r²SCAN0", "program": "dft", "in_general": "The crystal is relaxed with density functional theory in a plane-wave PAW code, using r²SCAN0, a hybrid of r²SCAN with a quarter of exact exchange, with spin. DFT starts from a learned potential's guess (PET-MAD or PET-OMat) where that lies near the starting structure, and from the starting structure too where the guess goes far. A few collinear magnetic orders are tried wherever a moment survives, and the relaxation keeps the starting symmetry unless such an order lowers it. All this is at 0 K, for perfectly ordered crystals, without zero-point energy, spin–orbit coupling, a Hubbard U or long-range dispersion forces. Here r²SCAN relaxes each crystal first and searches its magnetic orders. r²SCAN0 then relaxes it again on a coarser k-mesh, and its energy is corrected to the usual mesh by the change that r²SCAN shows between the two. In HSE06, where we tested it, that leaves an error of about 2 meV per atom in an insulator, and up to 20 in a metal. Where both functionals give a crystal no moments and a gap of over 0.15 eV, and r²SCAN shows that the coarser mesh displaces its structure, that is corrected in the same way."}, "structure": {"cell": {"a": 6.66, "b": 8.847, "c": 7.14, "beta": 113.52}, "sites": [["Ca", "4e", 0, 0.3362, 0.25], ["Sn", "4a", 0, 0, 0], ["Si", "4e", 0, 0.6811, 0.25], ["O", "4e", 0, 0.0859, 0.25], ["O", "8f", 0.1078, 0.2129, 0.6274], ["O", "8f", 0.1761, 0.4333, 0.9111]], "relaxed_in": "r²SCAN0", "starting_structure": "a measured one from the Crystallography Open Database", "before_relaxation": {"space_group": "C2/c", "cell": {"a": 6.668, "b": 8.89, "c": 7.152, "beta": 113.36}, "sites": [["Ca", "4e", 0, 0.3372, 0.25], ["Sn", "4a", 0, 0, 0], ["Si", "4e", 0, 0.6815, 0.25], ["O", "4e", 0, 0.087, 0.25], ["O", "8f", 0.112, 0.2116, 0.63], ["O", "8f", 0.176, 0.4321, 0.9147]]}}, "values": {"volume_Å3_per_atom": 12.06, "density_g_per_cm3": 4.59, "formation_energy_eV_per_atom": -2.783, "band_gap_eV": 6.74, "least_direct_gap_eV": 6.87, "magnetic_order": "none"}, "measured": ["Measured at an unlisted temperature: a = 6.668 Å, b = 8.890 Å, c = 7.152 Å and β = 113.36° (Rath et al., American Mineralogist 88, 293, 2003; COD 9002892). The relaxed volume is 0.9% smaller. In the measured cell, the relaxed fractional coordinates put every atom within 0.03 Å of its measured place."], "notes_on_the_results": {"notes": ["Relaxed CaSnSiO₅: space group C2/c, 16 atoms in the primitive cell, 12.06 Å³ per atom, 4.59 g/cm³", "Neighbours: Ca has 9 O (7 at 2.21 to 2.72 and 2 at 3.20 Å) and 1 Si at 3.05 Å [2 more O at 3.69 Å]. Sn has 6 O (2 at 1.94, 2 at 2.08 and 2 at 2.09 Å) [SnO₆ octahedron, angles 86 to 94°]. Si has 4 O at 1.63 Å [SiO₄ tetrahedron, angles 103 to 113°]. O1 has 2 Sn at 1.94 Å (134° apart) and 1 Ca at 2.21 Å. O2 has 1 Si at 1.63 Å, 1 Sn at 2.09 Å (Si–O–Sn 127°) and 2 Ca at 2.44 and 2.72 Å. O3 has 1 Si at 1.63 Å, 1 Sn at 2.08 Å (Si–O–Sn 140°) and 2 Ca at 2.40 and 3.20 Å. The shortest Sn–Si distance is 3.34 Å, Ca–Sn 3.41 Å, Sn–Sn 3.57 Å and Si–Si 3.98 Å.", "Formation energy: −2.783 eV per atom, from fcc Ca (space group Fm-3m), grey Sn (space group Fd-3m), Si (space group Fd-3m) and O₂ molecules.", "Magnetism: no moments.", "r²SCAN had relaxed the crystal to 12.25 Å³ per atom.", "Band gap (r²SCAN0): 6.74 eV, indirect, from the zone-boundary point k = (0.5, 0.5, 0) to Γ. The least direct gap is 6.87 eV, at Γ. On this structure r²SCAN's gap is 4.46 eV, and its least direct gap is 4.54 eV. Here k is in the reciprocal axes of the conventional cell."]}, "run_times": {"this_calculation": ["r²SCAN single point, 2 runs (16 atoms): 4 s (18 k-points) and 13 s (48 k-points, spin-polarised) on 4 vCPUs (AMD EPYC).", "r²SCAN single point, 2 runs (16 atoms, 245 k-points): 5 to 12 s each on 16 vCPUs (AMD EPYC).", "r²SCAN relaxation (16 atoms, 48 k-points, 5 steps): 9 s on 16 vCPUs (AMD EPYC).", "r²SCAN0 relaxation (16 atoms, 18 k-points, 6 steps): 77 s on 16 vCPUs (Intel Xeon).", "r²SCAN single point with band energies (16 atoms, 48 k-points, bands at 105 k-points): 23 s on 16 vCPUs (Intel Xeon).", "r²SCAN single point with band energies (16 atoms, 48 k-points, bands at 27 k-points): 7 s on 4 vCPUs (AMD EPYC).", "r²SCAN0 single point with band energies (16 atoms, 30 k-points, bands at 1 k-point): 24 s on 16 vCPUs (Intel Xeon).", "Together these used 42 vCPU-minutes."]}}